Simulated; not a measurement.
{"material": "amorphous Ge₂₈Ga₂₆Se₄₆", "family": "selector and phase-change alloys", "design": {"base": "Se", "second": "Ge", "second_percent": 28, "third": "Ga", "third_percent": 26, "fourth": null, "fourth_percent": 0}, "nominal_atomic_percent": {"Ga": 26.0, "Ge": 28.0, "Se": 46.0}, "method": "One cell of this glass, which learned potentials quenched from the melt and DFT then relaxed. One cell's values scatter about the glass's. The melts were cooled under a load, which was chosen to bring six trial glasses near their measured densities. So fast a quench leaves more disorder than a real glass has, and the composition may really crystallise or unmix. VASP then calculated the cells in r²SCAN+rVV10 at one k-point, without spin. A cell counts as relaxed if no force is over 0.15 eV/Å. A learned potential proposes how the ions follow a strain or a field, and directions in which it slides are pinned. That can leave one cell's modulus a fifth too high. The moduli are Voigt's averages, an upper bound. Neighbours are counted within 0.4 Å of the sum of their covalent radii but not across four-membered rings, and their means are over the atoms. The mean bond length averages each kind of bond's median. The formation energy is from the elements' crystals and molecules, whose runs had their own cutoff and k-meshes, with no correction. The electrons' responses are plain r²SCAN's. The spectrum is of independent electrons on a finer mesh, with the empty bands raised by HSE06's shift. Tauc's line is fitted where α is 100,000 to 400,000 per cm. The index is at 1550 nm, from that spectrum alone. The index leaves out the defects' absorption, below the Tauc gap or under 0.25 eV in r²SCAN. A nearly gapless cell's index can be a fifth from the others'.", "check_against_measurements": {"summary": "Against measurements on chalcogenide films and glasses, this method's mean error, and its root-mean-square error in a change, were: density 3% low and 4% (32 cases, and 1 with no value); Young's modulus 14% low and 20% (32 cases); index 7% high and 11% (18 cases); dielectric constant κ 4% high and 24% (8 cases, and 2 with no value); Tauc gap 22% low and 29% (27 cases). Over amorphous materials of all sorts, they were 1% high and 2% for 50 bond lengths, and 1% high and 13% for 53 coordination numbers. Between like materials the Tauc gap did no better than predicting no change. There were too few cases to judge dielectric constant κ. No formation energy or thermal conductivity was compared.", "properties": {"density": {"bar": "met", "least_change_taken_as_resolved": "10%"}, "Young's modulus": {"bar": "missed, with an error in a change of 20%, against a bar of 13% and 44% for predicting no change", "least_change_taken_as_resolved": "22%"}, "refractive index": {"bar": "missed, with an error in a change of 11%, against a bar of 3.5% and 22% for predicting no change", "least_change_taken_as_resolved": "13%"}, "mean bond length": {"bar": "missed, with an error in a change of 2.7% among films, against a bar of 2% and 22% for predicting no change", "least_change_taken_as_resolved": "4%"}, "mean coordination number": {"bar": "missed, with an error in a change of 13% (15% among films), against a bar of 10% and 69% for predicting no change", "least_change_taken_as_resolved": "17%"}}, "failed": {"Tauc gap, between like materials": "an error in a change of 29%, against a bar of 9% and 24% for predicting no change"}}, "atoms_in_the_cell": {"Ga": 26, "Ge": 28, "Se": 46}, "density_g_per_cm3": 4.901, "youngs_modulus_gpa": 42.883, "mean_coordination": 3.32, "mean_bond_length_angstrom": 2.483, "formation_energy_ev_per_atom": -0.317, "refractive_index": 3.569, "tauc_gap_ev": 0.703, "bulk_modulus_gpa": 30.423, "shear_modulus_gpa": 16.949, "hse06_gap_between_levels_at_gamma_ev": 0.775, "failures": ["It gave no response to a field. The electrons didn't reach self-consistency."], "structure_from_the_learned_potential": {"cubic_cell_side_angstrom": 13.659, "positions_angstrom": {"Ga": [[7.311, 8.338, 9.394], [11.427, 13.005, 0.06], [6.525, 13.434, 4.167], [11.433, 9.937, 11.011], [12.129, 10.711, 6.702], [3.03, 6.008, 11.522], [4.769, 1.642, 12.79], [5.683, 8.341, 6.428], [4.204, 7.352, 2.573], [10.529, 12.439, 3.68], [1.6, 3.249, 5.217], [4.802, 3.399, 9.054], [12.177, 0.868, 6.453], [7.747, 5.687, 3.907], [3.97, 11.007, 4.348], [4.322, 0.887, 6.732], [1.617, 13.056, 13.063], [10.508, 8.708, 4.184], [5.661, 4.635, 0.999], [9.004, 5.001, 13.049], [11.616, 6.71, 12.369], [2.522, 1.176, 2.005], [12.464, 2.094, 2.911], [0.132, 13.338, 9.8], [9.287, 2.41, 4.426], [11.713, 2.497, 12.153]], "Ge": [[3.541, 11.275, 7.785], [9.352, 11.992, 10.886], [9.329, 6.919, 9.544], [6.796, 10.505, 1.427], [3.179, 11.61, 11.873], [3.226, 11.206, 1.946], [10.516, 3.73, 7.989], [12.864, 8.233, 4.492], [0.776, 9.213, 10.382], [10.403, 9.73, 0.361], [13.098, 3.882, 8.62], [8.028, 3.489, 11.399], [8.445, 4.593, 9.176], [9.493, 1.592, 11.606], [5.624, 3.347, 11.335], [0.977, 8.453, 12.866], [1.888, 11.47, 9.756], [4.745, 1.33, 3.12], [13.043, 6.642, 6.361], [3.048, 9.776, 13.603], [11.079, 5.166, 5.997], [2.827, 6.788, 8.278], [6.017, 11.818, 8.251], [6.873, 11.766, 10.686], [13.282, 7.74, 8.669], [6.458, 4.553, 7.525], [5.184, 12.96, 12.151], [0.609, 6.639, 3.104]], "Se": [[1.46, 6.14, 13.261], [11.28, 9.073, 8.254], [0.551, 1.99, 6.99], [5.146, 8.583, 0.64], [9.976, 10.905, 5.407], [6.072, 2.225, 1.181], [12.476, 8.163, 0.486], [2.916, 12.731, 5.875], [7.216, 3.489, 4.619], [9.198, 8.68, 2.188], [3.087, 8.235, 10.371], [2.373, 1.807, 13.304], [6.635, 0.092, 6.637], [4.035, 2.76, 5.207], [13.012, 12.276, 12.019], [9.927, 1.689, 6.656], [12.561, 0.039, 4.232], [3.825, 1.146, 8.993], [12.645, 6.063, 10.296], [1.322, 12.693, 1.877], [9.347, 0.406, 9.602], [0.232, 10.277, 5.235], [6.201, 9.544, 11.136], [1.044, 2.969, 2.876], [3.494, 9.341, 6.192], [5.327, 5.545, 12.322], [11.41, 4.555, 13.514], [6.142, 7.554, 4.189], [11.685, 11.392, 1.806], [3.852, 5.04, 2.394], [7.303, 9.901, 7.368], [12.554, 1.363, 0.586], [10.985, 3.861, 3.555], [2.62, 4.628, 9.555], [6.436, 11.003, 3.976], [9.104, 13.26, 13.1], [5.469, 6.779, 8.284], [5.224, 12.487, 0.991], [12.055, 12.742, 8.077], [7.724, 5.8, 1.425], [2.221, 8.486, 3.089], [9.267, 7.275, 12.049], [1.482, 5.655, 5.52], [13.524, 2.153, 10.5], [8.765, 0.374, 3.112], [9.318, 6.807, 5.461]]}}, "structure_relaxed_by_dft": {"cubic_cell_side_angstrom": 13.634, "positions_angstrom": {"Ga": [[7.3, 8.09, 9.505], [11.375, 12.89, 0.085], [6.537, 13.524, 4.116], [11.173, 9.96, 11.073], [12.028, 10.775, 6.837], [3.086, 6.026, 11.427], [4.794, 1.578, 12.683], [5.653, 8.302, 6.506], [4.101, 7.397, 2.631], [10.466, 12.399, 3.695], [1.61, 3.308, 5.06], [4.808, 3.391, 8.945], [12.218, 0.918, 6.38], [7.745, 5.774, 3.885], [3.964, 11.043, 4.449], [4.417, 0.946, 6.64], [1.559, 12.99, 13.07], [10.471, 8.697, 4.402], [5.603, 4.693, 0.978], [8.993, 5.002, 13.047], [11.705, 6.637, 12.333], [2.474, 1.252, 1.936], [12.398, 2.044, 2.816], [0.084, 13.323, 9.88], [9.225, 2.392, 4.297], [11.706, 2.375, 12.059]], "Ge": [[3.682, 11.241, 7.92], [9.185, 11.928, 10.798], [9.385, 6.748, 9.476], [6.781, 10.472, 1.525], [3.171, 11.604, 11.877], [3.228, 11.224, 2.019], [10.436, 3.814, 7.796], [12.817, 8.178, 4.764], [0.916, 9.259, 10.428], [10.397, 9.641, 0.418], [12.948, 4.059, 8.436], [8.051, 3.463, 11.412], [8.397, 4.451, 9.116], [9.452, 1.513, 11.539], [5.646, 3.311, 11.233], [1.019, 8.462, 12.851], [1.886, 11.51, 9.749], [4.676, 1.312, 3.058], [13.044, 6.404, 6.55], [3.017, 9.821, 0.01], [11.041, 5.111, 5.706], [2.778, 6.748, 8.224], [6.132, 11.859, 8.203], [6.735, 11.503, 10.678], [13.343, 7.873, 8.721], [6.494, 4.479, 7.393], [5.243, 12.837, 12.156], [0.501, 6.706, 3.156]], "Se": [[1.583, 6.175, 13.235], [11.225, 9.118, 8.395], [0.532, 2.183, 6.895], [5.065, 8.593, 0.696], [9.895, 10.936, 5.494], [5.985, 2.266, 1.138], [12.548, 8.145, 0.499], [2.94, 12.699, 5.982], [7.186, 3.534, 4.39], [9.348, 8.523, 2.304], [3.193, 8.274, 10.298], [2.375, 1.76, 13.177], [6.761, 0.613, 6.357], [4.009, 2.791, 5.059], [12.946, 12.108, 12.024], [9.954, 1.705, 6.537], [12.54, 0.017, 4.17], [3.865, 1.113, 8.913], [12.874, 6.103, 10.32], [1.31, 12.706, 1.906], [8.95, 0.405, 9.538], [0.202, 10.256, 5.44], [6.549, 9.274, 11.465], [0.968, 3.038, 2.747], [3.477, 9.357, 6.242], [5.364, 5.525, 12.241], [11.41, 4.457, 13.421], [6.056, 7.566, 4.224], [11.663, 11.302, 1.865], [3.773, 5.093, 2.365], [7.302, 9.721, 7.571], [12.565, 1.261, 0.513], [10.832, 3.768, 3.21], [2.624, 4.574, 9.513], [6.397, 11.061, 4.114], [9.068, 13.136, 13.042], [5.402, 6.64, 8.274], [5.274, 12.444, 1.047], [12.019, 12.859, 8.11], [7.665, 5.905, 1.375], [2.116, 8.551, 3.131], [9.379, 7.222, 12.006], [1.548, 5.703, 5.463], [13.496, 2.105, 10.438], [8.741, 0.342, 2.974], [9.209, 6.84, 5.579]]}}, "run_times": ["melt and quench on a learned NEP in LAMMPS, and an anneal on PET-MAD-S 1.6, 6 runs (100 atoms): 1,134 to 1,376 s each on 4 vCPUs (AMD EPYC).", "r²SCAN+rVV10 relaxation in VASP, 6 runs (100 atoms): 619 to 1,155 s each on 16 vCPUs (AMD EPYC, Intel Xeon).", "r²SCAN response to a field in VASP, 3 runs (100 atoms): 1,543 to 2,478 s each on 16 vCPUs (AMD EPYC).", "r²SCAN+rVV10 force constants in VASP, 3 runs (100 atoms): 629 to 851 s each on 16 vCPUs (AMD EPYC).", "r²SCAN+rVV10 elastic constants in VASP, 6 runs (100 atoms): 654 to 1,110 s each on 16 vCPUs (AMD EPYC, Intel Xeon).", "HSE06 levels in VASP, 4 runs (100 atoms): 163 to 248 s each on 16 vCPUs (AMD EPYC).", "r²SCAN optical spectrum in VASP, 4 runs (100 atoms): 408 to 482 s each on 16 vCPUs (AMD EPYC, Intel Xeon).", "r²SCAN response to a field in VASP, with no result: 8,606 s on 16 vCPUs (AMD EPYC)."]}